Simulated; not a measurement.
{"material": "amorphous Y₇₀Al₁₁Zr₁₀Hf₉ oxynitride with 12% N", "nominal_atomic_percent": {"Al": 4.39, "Hf": 3.59, "N": 7.21, "O": 52.87, "Y": 27.95, "Zr": 3.99}, "how_its_cells_were_made": "The learned potential PET-MAD-S 1.6 cooled 6 melts of about 98 atoms (starting temperature 3400 to 4200 K) at 75 to 260 K/ps, with its pressure corrected to DFT's, to 45% of their starting temperature, and then to 300 K in a few ps. VASP, in r²SCAN+rVV10 without spin, then relaxed each glass's atoms and volume at 0 K. Springs kept the hot anions from pairing. So fast a quench leaves more disorder than a real glass has, and the composition may really crystallise or unmix.", "cell": "Number 1 of 6. One cell's values scatter about the glass's.", "atoms_in_the_cell": {"Al": 4, "Hf": 4, "N": 7, "O": 52, "Y": 27, "Zr": 4}, "structure": {"method": "A learned potential's quench, last relaxed in r²SCAN+rVV10 by our DFT code.", "cubic_cell_side_angstrom": 11.043, "positions_angstrom": {"Al": [[10.55, 5.29, 2.48], [3.68, 9.64, 9.91], [10.67, 1.46, 6.1], [1.38, 7.65, 3.23]], "Hf": [[4.71, 1.45, 8.05], [10.02, 7.58, 0.46], [4.54, 2.15, 2.74], [2.13, 4.35, 3.42]], "N": [[8.91, 1.54, 1.98], [6.22, 3.22, 2.12], [0.82, 5.93, 7.85], [6.28, 7.82, 9.04], [8.06, 0.31, 9.81], [6.05, 6.37, 6.76], [2.39, 2.24, 3.13]], "O": [[3.44, 7.93, 9.62], [5.95, 2.38, 9.41], [9.88, 5.45, 0.68], [4.01, 5.26, 9.5], [6.08, 6.15, 4.07], [4.52, 7.21, 1.21], [7.49, 3.65, 5.59], [9.48, 0.84, 7.2], [8.6, 8.97, 7.46], [3.07, 8.06, 6.86], [2.05, 9.0, 2.37], [0.97, 7.74, 10.76], [8.88, 4.94, 3.13], [10.09, 9.7, 0.23], [6.33, 9.58, 0.82], [9.96, 2.52, 4.86], [3.13, 0.38, 7.02], [0.72, 0.48, 5.04], [9.21, 8.99, 3.73], [3.23, 4.56, 1.34], [5.46, 0.31, 2.53], [0.5, 3.82, 2.12], [4.19, 4.04, 3.9], [1.96, 4.02, 5.42], [2.84, 2.06, 9.29], [0.12, 6.99, 2.19], [8.27, 7.74, 1.5], [3.6, 5.54, 6.76], [6.32, 8.86, 3.66], [0.46, 9.69, 7.36], [9.04, 6.83, 5.65], [6.55, 5.28, 0.4], [0.59, 1.01, 1.05], [4.89, 1.58, 4.74], [3.61, 10.25, 0.49], [7.61, 0.24, 4.36], [4.88, 10.73, 9.25], [0.89, 8.18, 4.86], [11.01, 0.83, 9.58], [4.13, 3.0, 7.01], [6.34, 0.89, 7.1], [8.96, 4.53, 7.84], [0.29, 5.36, 4.16], [5.78, 9.38, 6.33], [9.46, 7.14, 9.63], [2.74, 6.49, 3.62], [3.93, 9.72, 4.43], [2.03, 10.09, 9.48], [4.12, 2.02, 0.68], [9.13, 2.99, 10.32], [0.92, 2.22, 7.11], [1.4, 4.37, 10.2]], "Y": [[5.0, 7.72, 5.19], [9.76, 10.14, 8.88], [2.74, 2.04, 5.42], [1.97, 2.74, 0.54], [8.2, 3.98, 1.12], [2.4, 4.17, 8.09], [7.75, 2.32, 3.89], [8.05, 2.19, 8.29], [1.73, 6.23, 5.83], [9.93, 8.9, 5.68], [7.97, 6.79, 7.76], [2.7, 6.31, 0.06], [6.5, 7.52, 0.13], [7.88, 10.07, 2.45], [4.38, 9.26, 2.24], [8.04, 7.08, 3.66], [9.52, 4.62, 5.62], [1.3, 10.0, 0.62], [5.12, 5.35, 2.4], [5.79, 0.52, 0.18], [1.39, 8.0, 8.55], [6.69, 9.85, 8.2], [2.19, 9.79, 5.71], [5.08, 3.79, 10.78], [5.44, 4.46, 5.75], [0.11, 1.69, 3.08], [10.4, 4.99, 9.49]], "Zr": [[4.61, 6.8, 8.16], [9.55, 1.12, 0.08], [5.77, 10.79, 4.91], [1.57, 0.79, 8.45]]}}, "density": {"method": "The volume that VASP's r²SCAN+rVV10 gave after the learned potential's quench.", "known_error": "It was 4% from the measured density (root mean square) in 45 oxide glasses and dense films.", "g_per_cm3": 5.57}, "thermal_conductivity": {"method": "Calculated by the harmonic theory of Allen and Feldman, in r²SCAN+rVV10 without spin, by our plane-wave PAW DFT code. That relaxed the cell's atoms again at its volume, to 0.003 eV/Å, and found its force constants by perturbation theory, at 500 eV and Γ. They were interpolated to 4×4×4 wavevectors, with the long-ranged forces of the Born charges. A mode's diffusivity sums its couplings to the others by the heat flux, and we gave that sum's delta function a Gaussian's standard deviation of 1.1 meV, which is four spacings of the lower half of the modes. The modes have Bose–Einstein statistics, and the structure is frozen at every temperature. Anharmonicity, the long free paths of sound waves, any electrons' heat and a film's interfaces are left out.", "known_error": "It usually reads low, and it failed its check on films. For about 55 bulk oxide glasses at room temperature, it gave a median 0.8 of the measured value, and 0.65 to 1.1 for eight in ten. About a quarter of those were measured as diffusivities, which we multiplied by our own heat capacities. For 19 oxide and nitride films the median was 0.8 too, but that range was 0.5 to 1.6, and it predicted the changes between one laboratory's films no better than assuming none. In–Zn and In–Ga–Zn oxides read 0.45 to 0.75, and no oxide of Hf or Zr could be checked. Other temperatures are nearly unchecked, and the cold values can be much lower still, as Si₃N₄'s was at 100 K.", "at_300_k_w_per_m_k": 0.894, "along_x_y_and_z_at_300_k_w_per_m_k": [0.854, 0.866, 0.962], "by_temperature_w_per_m_k": {"100 K": 0.455, "150 K": 0.63, "200 K": 0.752, "250 K": 0.836, "300 K": 0.894, "400 K": 0.963, "500 K": 1.0, "600 K": 1.02}}, "dielectric_response": {"method": "Perturbation theory in r²SCAN+rVV10 by our DFT code, on a shifted 2×2×2 mesh, with the ions' part from the harmonic modes at Γ. One soft mode can dominate that part in a cell.", "known_error": "These weren't themselves checked against measurements. In 356 oxide cells both constants were a median 2% above those of a method in VASP, whose static constant erred by about 25% against measured oxides. That one was 1.6 to 1.8 times too high for five of nine films with much La or Zr, and only 0.4 to 0.6 of the four highest measured constants, those of Nb₂O₅, SrTa₂O₆, LaLuO₃ and a bismuth borate.", "electronic_dielectric_constant": 4.34, "static_dielectric_constant": 20.0, "mean_born_charges_e": {"Al": 2.81, "Hf": 4.61, "N": -3.05, "O": -2.44, "Y": 3.7, "Zr": 4.65}}, "notes_on_the_results": {"remarks": ["1 of the 6 melts showed Bragg peaks at first, and ended amorphous only when cooled again, faster."]}, "run_times": ["r²SCAN+rVV10 relaxation, perturbation theory with a field and Allen–Feldman sums in our DFT code (98 atoms): 620 s on 16 vCPUs (AMD EPYC)."]}